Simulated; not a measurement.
{"film": "amorphous InGaZnO₄ of low density (5.24 g/cm³)", "defect": "one added F", "series": "Added F atoms in amorphous InGaZnO₄ of low density (5.24 g/cm³), from site to site", "method": "Plane-wave PAW DFT in our DFT code, at the one k-point (¼, ¼, ¼) and at the film's own fixed lattice. r²SCAN found the structures, with the middle of a smooth cutoff at 330 eV in the searches and then at 540 eV. HSE06, DD-PBE0 and HISS are single points at those structures, at 510 eV. DD-PBE0 has 1/ε∞ = 0.307 of exact exchange, by the film's calculated ε∞, and HISS is a double range-separated hybrid. An even number of electrons was relaxed without spin, and then tested for a lower magnetic state in r²SCAN, but not in the hybrids. \"HSE06, relaxed\" is no single point, but has each structure converged again in HSE06. At each charge DFT relaxed starting structures about the site. Where a first round of those gave a form of the wanted sort, with an even number of electrons, a learned potential proposed more. The lowest form of that sort was taken, which needn't be the lowest in the cell. Where hops were searched, it then settled, step by step, into any lower minimum that it reaches with its charge kept, either over less than 0.2 eV or, if that minimum is no hop away, by a way no higher than its lowest hop. The film wasn't annealed about it. Only the ion F⁻ was searched, between the film's atoms or in the place of an O that it pushes out. The first starts lay within about 3.5 Å of the chosen O, and were followed wherever they relaxed to. A formation energy has the Fermi level at the same method's conduction edge, counts F from ½F₂ at rest, and has Kumagai and Oba's correction for a charge's images. The edges are from a 2×2×2 mesh through Γ. Electrons that spread over more than a quarter of the atoms are the band's, and give no value. Atoms' charges and spins, lengths and harmonic wavenumbers are r²SCAN's, the last with all but the defect's own atoms held. A free energy adds the ideal gases, those atoms' modes and an O₂'s spin states, less the chosen O's three modes for each O of the film that those atoms include or replace, and no other change in the film's vibrations or edges. To see whether the glass itself had relaxed, each of r²SCAN's forms was undone and relaxed, which can miss a gain. A form one hop away wasn't, and may include one. It's the end of a hop that was recorded, and others may end lower. In, Ga and Zn count as bonded to O, F or N within 2.65, 2.35 and 2.5 Å, and to Cl within 0.35 more. Two anions are bonded within 2.1 Å, or 2.3 with Cl. A metal's count of O leaves out an added O₂. Its bond to O is broken or made if it passes that length by 0.15 Å on both sides. Coordinates are in Å from the middle of the defect's anions, or from the O that has most of a lone hole, as are a form's distances to the chosen site and to other forms. The film's change leaves out any atom that is added or taken out, with its bonds.", "film's_making": "The film is modelled by 8 cubic, periodic and stoichiometric cells of 168 atoms, with no surface and no hydrogen of their own. A learned potential cooled each from a melt, at 10 K/ps from 1,900 to 700 K, in a swollen box that it then released, which left it less dense, with wider voids. r²SCAN relaxed the cells to zero pressure, though a cube keeps a shear stress of about 1 GPa, and aged them: it put a vacancy (neutral, and +2) or a proton at each O, or a hydride beside each metal atom, relaxed, undid that and relaxed again, and kept any form that was over 0.04 eV lower with no O–O or metal–metal bond. A wider search can still find lower ones. A sputtered or ALD film isn't made so, and its structure may differ.", "known_errors": "At 30 sites of ten such defects in three compositions, r²SCAN's search was repeated with up to twice the starts and other random shakes. Of their 55 forms, 51 kept their energy within 0.05 eV. The other four differed by 0.3 to 0.5 eV (20 to 35% of r²SCAN's mean gap), two each way, so a search can miss a lower form. In cells four times as large, relaxed again in r²SCAN at the lower cutoff and with no new search, 55 formation energies moved by 0.13 eV, and 39 levels by 0.12 (root mean squares; both about 9% of that gap). Those of charged added O, of two holes and of two trapped electrons moved by up to 0.5. At the same structures, 16 r²SCAN levels differed in VASP by 0.04 eV, and 47 formation energies by 0.08 (root mean squares; 3 and 6% of that gap).", "lab_check": "No energy or level of this defect in an amorphous film was compared with a measurement, so those and their trends with composition are unchecked. In crystals, the enthalpies of making ZnF₂ and GaF₃ from their metals' oxides and F₂, with O₂ given off, were compared with measured ones, at 298 K and with r²SCAN's harmonic modes. HSE06's were 2.5% off (0.05 eV for each F; a root mean square), within our bar of 0.2 eV, r²SCAN's and DD-PBE0's 3%, and HISS's 6%. HSE06's gap of amorphous InGaZnO₄ is 21% under measured ones, and DD-PBE0's and HISS's are 8 to 9% over.", "cell": {"atoms": "In24 Ga24 Zn24 O96", "side_Å": 13.11, "film's_density_g/cm³": 5.24}, "site": "cell 2, site 117, an O that was chosen at random, apart from its cell's others", "cell's_gap_eV": {"r²SCAN": 1.27, "HSE06": 2.42, "DD-PBE0": 3.67, "HISS": 3.29, "HSE06, relaxed": 2.49}, "calculated_static_permittivity_in_the_correction": 10.0, "charges": [{"charge": "−1", "starting_structures": "45", "it_is": "a fluoride ion", "its_anions": [{"atom": "F", "its_metals_(and_how_many_O_each_has)": "Zn at 2.13 Å (4 O), Zn at 2.17 Å (4 O), In at 2.28 Å (5 O)", "Bader_charge_e": -0.81}], "from_the_chosen_site_Å": 2.78, "film's_change": {"furthest_move": "Zn by 0.33 Å", "bonds_made": "1 Zn–O"}, "atoms_within_3.5_Å_xyz": "F 0.00 0.00 0.00; Zn -1.52 1.50 0.02; Zn 1.32 1.54 0.76; In -1.26 -1.77 0.70; O -2.19 0.09 1.33; O 2.56 0.15 -0.99; O 0.68 -2.62 0.50; O -0.41 2.25 1.54; O 1.53 0.48 2.40; O 1.20 2.50 -0.97; In -0.78 0.61 2.86; O -2.56 0.84 -1.48; In 1.67 -1.57 2.07; O -0.44 -1.50 2.80; O -2.28 -2.19 -1.08; Ga 2.10 1.39 -2.24", "its_own_atoms'_wavenumbers_cm⁻¹": [320, 283, 188], "formation_energy_eV": {"r²SCAN": -3.12, "HSE06": -3.1, "DD-PBE0": -3.7, "HISS": -3.73, "HSE06, relaxed": -3.14}, "of_which_the_images'_correction_in_r²SCAN_eV": 0.13, "to_add_for_a_free_energy_eV": {"against": "1 bar of F₂", "100 °C": 0.32, "250 °C": 0.44}}], "note_on_the_runs": "A run of rough relaxations has up to four, with the time of all and the steps of the longest.", "run_times": ["rough r²SCAN relaxations of a search, in our DFT code, 13 runs (168 to 169 atoms): 132 to 966 s each on 4 vCPUs (AMD EPYC, Intel Xeon).", "relaxations with a learned potential, and not DFT (169 atoms): 8 s on one shared H100.", "r²SCAN relaxation and single point, in our DFT code, 2 runs (168 to 169 atoms): 263 to 266 s each on 8 vCPUs (Intel Xeon).", "single points in HSE06, DD-PBE0, HISS, with the search for lower states, in our DFT code (169 atoms): 44 s on one H100.", "HSE06 relaxation and single point, in our DFT code (169 atoms): 25 s on one H100.", "r²SCAN force constants by finite differences, in our DFT code, 2 runs (168 to 169 atoms): 298 to 314 s each on 8 vCPUs (AMD EPYC, Intel Xeon).", "the molecule F₂ in each method, with its modes, in our DFT code (2 atoms): 117 s on 8 vCPUs (AMD EPYC).", "rough r²SCAN relaxations of a search, in our DFT code (168 atoms): 63 s on 8 vCPUs (AMD EPYC).", "single points in HSE06, DD-PBE0, HISS, with the search for lower states, in our DFT code (168 atoms): 43 s on one H200.", "HSE06 relaxation and single point, in our DFT code (168 atoms): 28 s on one H200.", "single points in r²SCAN, HSE06, DD-PBE0, HISS, with the search for lower states, in our DFT code (168 atoms): 124 s on one H200.", "single points in HSE06, with the search for lower states, in our DFT code (168 atoms): 39 s on one H200."]}